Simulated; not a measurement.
{"formula": "SnGe3Te4", "space_group": "R3m", "property": "core-level binding energy in X-ray photoemission", "of": {"line": "Ge 3d5/2"}, "method": {"name": "HSE06 without the valence electrons' spin–orbit coupling, with a core electron taken out of one atom in a supercell of 32 atoms, and the valence electrons relaxed (ΔSCF)", "program": "our DFT code", "known_error": "In our tests without moments, this calculation in HSE06 put 15 measured lines of elements past Ti too low by 0.4 to 2.8 eV, so only differences between one element's crystals should be set against measurements."}, "notes": ["Counted from the valence band's top, an energy tells as much of that top as of the atom's charge, and a spectrum that is counted from the Fermi level would lie higher.", "If the valence band's top is mainly of the p states of Te, spin–orbit coupling would raise it, and the energy with it, by tenths of an eV.", "The energies are the calculation's own, with no measured line to set their scale. In the supercell, our DFT code's search for a lower state of the electrons was off. Satellites, vibrations and surfaces are left out.", "The remaining notes are on the crystal's structure and ground state.", "The ground state's two gaps alone don't show whether spin–orbit coupling has inverted the bands."], "caution": "Some of these results are doubtful; see the notes after them.", "structure": {"cell": {"a": 8.494, "c": 11.069}, "sites": [["Sn", "3a", 0, 0, 0], ["Ge", "9b", 0.1666, 0.8334, 0.315], ["Te", "3a", 0, 0, 0.5189], ["Te", "9b", 0.1694, 0.8306, 0.8517]], "relaxed_in": "r²SCAN+rVV10", "starting_structure": "an ordered model of a disordered alloy, made by putting other elements into a structure from the Materials Project or the Crystallography Open Database and relaxing it with the learned potential PET-OMat"}, "values": {"binding_energy_from_the_valence_band_top_eV": null, "counted_from": "the valence band's top"}, "ground_state": {"method": "r²SCAN+rVV10", "program": "our DFT code", "energy_above_hull_meV_per_atom": 38, "magnetic_order": "none"}, "repeats": [{"of": "a core-hole calculation", "report": ["Where the record gives no value, any figure that this repeat has for it isn't a value either.", "By VASP in HSE06, with a hole in the same supercell, the binding energies of Ge 3d5/2 are Ge 30.41 eV. VASP gives no absolute energies, so one constant is added to its own, which makes the codes agree for a small cell of GeC. That constant, and any corrections for the k-points and the hole's images, aren't checked."], "run_times": {"this_calculation": ["Our DFT code, HSE06 ΔSCF core-level binding energy from a ground state and a spin-polarised core-hole run (16 atoms, 2×2×2 k-mesh): 21 s on 16 vCPUs (AMD EPYC)."]}}], "notes_on_the_results": {"notes": ["The hole leaves the supercell charged, and the permittivity with which that is corrected for couldn't be calculated. So the energies are too low, by up to about 1.5 eV in a supercell of the usual size, and aren't counted as this crystal's values. The range over the sites needs no such correction.", "These are the figures that aren't counted. Ge 29.73 eV. The same calculation in plain r²SCAN gives 30.47 eV. Part of that difference is the core's own, and alike in all of the element's crystals.", "The remaining notes are on the crystal's structure and ground state.", "In r²SCAN+rVV10, a gap as narrow as this crystal's is often half the real one, or less."]}, "run_times": {"this_property": ["Our DFT code, HSE06 single point (8 atoms, 32 k-points): 14 s on 16 vCPUs (AMD EPYC).", "Our DFT code, HSE06 ΔSCF core-level binding energy from a ground state and a spin-polarised core-hole run (32 atoms, 2×2×2 k-mesh): 22 min on 32 vCPUs (AMD EPYC).", "Our DFT code, r²SCAN+rVV10 single point (8 atoms, 32 k-points): 7 s on 4 vCPUs (AMD EPYC).", "Our DFT code, r²SCAN single point (8 atoms, 32 k-points): 6 s on 4 vCPUs (AMD EPYC).", "Our DFT code, r²SCAN ΔSCF core-level binding energy from a ground state and a spin-polarised core-hole run (32 atoms, 2×2×2 k-mesh): 54 s on 16 vCPUs (AMD EPYC).", "Together these used 12 vCPU-hours."]}}